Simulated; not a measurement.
{"formula": "LiY3S4", "space_group": "Pm-3m", "property": "relaxed structure and formation energy", "method": {"name": "r²SCAN", "program": "dft", "known_error": "On compounds other than oxides and halides in our tests, it missed measured formation enthalpies by 0.06 eV per atom and volumes by 1.6% on average. Its competing phases and elements may have used any of our builds. Put on one zero, their energies agreed within 0.13 meV per atom in nine of ten, but about one magnetic run in fifty ended in another state."}, "notes": ["A learned potential took the relaxation's first steps, and DFT finished it. No distortion of lower symmetry was looked for, except any that an order of spins or orbitals brings, so the crystal may be unstable against one.", "The hull is built from a list of measured and predicted phases of these elements, in the same method. Most of those were relaxed by a learned potential and then loosely by DFT, which in a few left the potential's cell as it was.", "In our tests the cohesive energies of 22 transition metals missed by 0.4 eV per atom on average, and a compound carries its elements' errors in proportion.", "The states at the Fermi level are averaged over about 0.1 eV.", "A label such as S1 counts that element's sites, in the structure's order.", "The formation energy is relative to bcc Li, hcp Y (ferromagnetic in r²SCAN, unlike the real metal; the moments lower that metal by about 40 meV per Y atom) and orthorhombic S₈.", "Our list of phases has no other structure of this formula, so none was compared."], "structure": {"cell": {"a": 5.489}, "sites": [["Li", "1a", 0, 0, 0], ["Y", "3c", 0, 0.5, 0.5], ["S", "1b", 0.5, 0.5, 0.5], ["S", "3d", 0.5, 0, 0]], "relaxed_in": "r²SCAN", "before_relaxation": {"source": "a calculated one from the Alexandria database", "space_group": "Pm-3m", "cell": {"a": 5.501}, "sites": [["Li", "1a", 0, 0, 0], ["Y", "3c", 0, 0.5, 0.5], ["S", "1b", 0.5, 0.5, 0.5], ["S", "3d", 0.5, 0, 0]]}}, "values": {"formation_energy_eV_per_atom": -2.226, "energy_above_hull_meV_per_atom": 0, "cohesive_energy_eV_per_atom": 5.45, "band_gap_eV": 0.0, "states_at_fermi_level_per_eV_per_atom": 0.21, "unenhanced_sommerfeld_coefficient_mJ_per_K2_per_mol_of_atoms": 0.49, "density_g_per_cm3": 4.04, "volume_Å3_per_atom": 20.67, "magnetic_order": "none", "dimensions_of_bonding": 3, "is_polar": false, "nearest_neighbours_Å": {"Li–S": 2.74, "Y–S": 2.74}, "neighbours": {"Li": "6 S at 2.74 Å [LiS₆ octahedron]", "Y": "6 S at 2.74 Å [YS₆ octahedron]", "S1": "6 Y at 2.74 Å", "S2": "2 Li at 2.74 Å and 4 Y at 2.74 Å"}, "shortest_distances_of_other_pairs_Å": {"Li–Y": 3.88, "Y–Y": 3.88}, "lowest_mixture_of_other_formulas": [{"formula": "LiY4S5", "space_group": "Immm", "share_of_atoms": 0.714, "formation_energy_eV_per_atom": -2.224, "structure_is_by_analogy": true}, {"formula": "Li3Y5S8", "space_group": "R-3m", "share_of_atoms": 0.286, "formation_energy_eV_per_atom": -2.169, "structure_is_from": "Alexandria"}], "energy_above_that_mixture_meV_per_atom": -18}, "notes_on_the_results": {"notes": ["Through its 6 S, Li shares edges with 12 Y, and corners with 6 Li (Li–S–Li 180°). Through its 6 S, Y shares edges with 4 Li and 8 Y, and corners with 6 Y (Y–S–Y 180°).", "The relaxed crystal is itself among the listed phases, one from Alexandria.", "No lower state came from starting with parallel spins."]}, "run_times": {"relaxation_and_ground_state": ["The learned potential PET-MAD, first guess at the structure, which DFT may not use (8 atoms): 11 s on 4 vCPUs (Intel Xeon).", "r²SCAN single point, 5 runs (8 atoms): from 8 s to 9 s (both of those: 256 k-points, spin-polarised, light settings) on 4 vCPUs (Intel Xeon), summing to 43 s.", "r²SCAN relaxation (8 atoms, 256 k-points, 4 steps): 11 s on 4 vCPUs (Intel Xeon).", "r²SCAN single point with band energies (8 atoms, 256 k-points, bands at 68 k-points): 9 s on 4 vCPUs (Intel Xeon).", "Together these used 4.9 vCPU-minutes."]}}